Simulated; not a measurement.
{"formula": "MgCr2O4", "space_group": "Cmcm", "property": "relaxed structure and ground state", "method": {"name": "PBEsol", "program": "dft", "in_general": "The crystal is relaxed with density functional theory in a plane-wave PAW code, using PBEsol, a GGA functional, with spin. DFT starts from a learned potential's guess (PET-MAD or PET-OMat) where that lies near the starting structure, and from the starting structure too where the guess goes far. A few collinear magnetic orders are tried wherever a moment survives, and the relaxation keeps the starting symmetry unless such an order lowers it. All this is at 0 K, for perfectly ordered crystals, without zero-point energy, spin–orbit coupling, a Hubbard U or long-range dispersion forces."}, "values": {"volume_Å3_per_atom": 9.12, "density_g_per_cm3": 5.0, "formation_energy_eV_per_atom": -2.172, "band_gap_eV": 1.33, "least_direct_gap_eV": 1.42, "magnetic_order": "antiferromagnetic", "net_spin_moment_μB_per_formula_unit": 0.0, "largest_atomic_spin_moment_μB": 2.2}, "structure": {"cell": {"a": 2.785, "b": 9.502, "c": 9.656}, "sites": [["Mg", "4c", 0, 0.1129, 0.25], ["Cr", "8f", 0, 0.3665, 0.0721], ["O", "4a", 0, 0, 0], ["O", "4c", 0, 0.4593, 0.25], ["O", "8f", 0, 0.2732, 0.6146]], "relaxed_in": "PBEsol", "starting_structure": "a calculated one from the Materials Project", "before_relaxation": {"space_group": "Cmcm", "cell": {"a": 2.926, "b": 9.672, "c": 9.829}, "sites": [["Mg", "4c", 0, 0.1092, 0.25], ["Cr", "8f", 0, 0.3668, 0.0717], ["O", "4a", 0, 0, 0], ["O", "4c", 0, 0.4633, 0.25], ["O", "8f", 0, 0.2703, 0.6136]]}}, "notes_on_the_results": {"notes": ["Relaxed MgCr₂O₄: space group Cmcm, 14 atoms in the primitive cell, 9.12 Å³ per atom, 5.00 g/cm³", "Neighbours: Mg has 8 O (2 at 2.02, 4 at 2.20 and 2 at 2.64 Å). Cr has 6 O (1 at 1.93, 2 at 1.97 and 3 at 2.01 Å) [CrO₆ octahedron, angles 84 to 97°]. O1 has 4 Cr at 2.01 Å and 2 Mg at 2.64 Å. O2 has 2 Cr at 1.93 Å and 2 Mg at 2.02 Å. O3 has 3 Cr (2 at 1.97 and 1 at 2.01 Å) and 2 Mg at 2.20 Å. The shortest Mg–Mg distance is 2.78 Å, Cr–Cr 2.78 Å and Mg–Cr 2.96 Å.", "Formation energy: −2.172 eV per atom, from hcp Mg (space group P6_3/mmc), bcc Cr (space group Im-3m) and O₂ molecules.", "Magnetism: antiferromagnetic, with no net moment. Spins are opposed in all of the Cr–Cr pairs at 2.78 Å and in none at 2.89 Å. The pairs that O bridges at over 140° are Cr–O–Cr at 4.02 Å (180°), all opposed. The moments within atomic spheres, whose radii are about 0.4 of each atom's shortest bond and so grow with it, are Cr ±2.20, O2 ±0.04 μB.", "This is the lowest state found from 14 collinear starts. On the structure relaxed from parallel spins, rougher runs with fewer k-points give the states these energies in meV per Cr, by the share of Cr–Cr pairs that are opposed: all at 2.88 Å, none at 3.42 Å and none at 4.07 Å, −117; all at 2.88 Å, all at 3.42 Å and none at 4.07 Å, −113; this order (2/3 at 2.88 Å, none at 3.42 Å and all at 4.07 Å), −112; 2/3 at 2.88 Å, all at 3.42 Å and all at 4.07 Å, −109; parallel, 0. With each relaxed and with the full k-points, this state lies 148 meV per Cr below parallel spins. The order that is lowest in the list ends 2.7 meV per Cr above this one. The list leaves out further states, from −74 up.", "This order strains the crystal by up to 0.3% and shifts atoms by up to 0.02 Å, which is averaged out in the structure above.", "Band gap (PBEsol): 1.33 eV, indirect. The least direct gap is 1.42 eV. That is in the zone of the magnetic cell, which is twice as large as the crystal's primitive cell and folds its bands."]}, "run_times": {"this_calculation": ["PBEsol single point, 18 runs: from 4 s (14 atoms, 96 k-points, light settings) to 14 s (14 atoms, 324 k-points, spin-polarised) on 4 vCPUs (AMD EPYC), summing to 2.7 min.", "PBEsol single point, 3 runs (28 atoms, spin-polarised): from 14 s (160 k-points) to 36 s (168 k-points) on 16 vCPUs, summing to 81 s.", "PBEsol relaxation, 4 runs (spin-polarised, 6 steps): from 7 s to 15 s (both of those: 28 atoms, 40 k-points) on 16 vCPUs, summing to 39 s.", "PBEsol single point with band energies, 3 runs (28 atoms, 168 k-points, spin-polarised): from 15 s (bands at 27 k-points) to 24 s (bands at 109 k-points) on 16 vCPUs (AMD EPYC), summing to 55 s.", "Together these used 57 vCPU-minutes."]}}